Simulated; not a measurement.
{"formula": "Y2GeBr2", "space_group": "P-3m1", "property": "effective masses", "method": {"name": "r²SCAN+rVV10 without spin–orbit coupling or phonons, as the bare bands' conductivity masses, averaged over each edge's carriers at 300 K", "program": "The DFT code and BoltzTraP2 26.3.1", "known_error": "In our tests against HSE06 with spin–orbit coupling, r²SCAN's mean masses were 8% off for the electrons of 12 semiconductors and 13% off for the holes of nine, which were mostly too light."}, "notes": ["A carrier's mass is the harmonic mean over directions.", "The distance to the next band is the least at one k-point, among the states within 0.1 eV of the edge.", "Spin–orbit coupling splits a degenerate valence top, and can make the holes' density-of-states mass lighter."], "caution": "The crystal's structure or ground state is in some doubt; see the notes after the results.", "values": {"electron_mass_mₑ": 0.33, "electron_masses_by_direction_mₑ": {"in the ab plane": 0.25, "along c": 1.2}, "electron_density_of_states_mass_mₑ": 1.1, "effective_density_of_conduction_states_at_300_K_per_cm3": 3e+19, "conduction_bottom_at": "M", "distance_to_the_next_conduction_band_eV": 2.37, "hole_mass_mₑ": 1.1, "hole_masses_by_direction_mₑ": {"in the ab plane": 0.75, "along c": 19}, "hole_density_of_states_mass_mₑ": 2.5, "effective_density_of_valence_states_at_300_K_per_cm3": 9.7e+19, "valence_top_at": "Γ", "distance_to_the_next_valence_band_eV": 0.0}, "structure": {"cell": {"a": 4.119, "c": 9.796}, "sites": [["Y", "2d", "1/3", "2/3", 0.1621], ["Ge", "1a", 0, 0, 0], ["Br", "2d", "1/3", "2/3", 0.6594]], "relaxed_in": "r²SCAN+rVV10", "starting_structure": "a calculated one from the Alexandria database"}, "ground_state": {"method": "r²SCAN+rVV10", "program": "dft", "energy_above_hull_meV_per_atom": 0, "magnetic_order": "none"}, "notes_on_the_results": {"notes": ["Two bands meet at the valence top, to within 5 meV.", "The remaining notes are on the crystal's structure and ground state.", "In r²SCAN+rVV10, a gap as narrow as this crystal's is often half the real one, or less."]}, "run_times": {"this_property": ["r²SCAN+rVV10 single point with band energies (5 atoms, 243 k-points, bands at 54 k-points): 11 s on 4 vCPUs (Intel Xeon).", "r²SCAN+rVV10 single point with band energies, 5 runs (5 atoms, 243 k-points): from 5 s to 6 s (both of those: bands at 255 k-points) on 16 vCPUs (Intel Xeon), summing to 27 s.", "BoltzTraP2, band interpolation and Boltzmann transport (5 atoms, 3 bands, 741 irreducible k-points): 44 s on 4 vCPUs (Intel Xeon).", "Together these used 11 vCPU-minutes."]}}